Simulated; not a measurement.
{"material": "amorphous Al₈₆Hf₁₄ oxide", "nominal_atomic_percent": {"Al": 33.46, "Hf": 5.45, "O": 61.09}, "how_its_cells_were_made": "The learned potential PET-MAD-S 1.6 cooled 6 melts of about 102 atoms (starting temperature 3000 to 3700 K) at 67 to 81 K/ps, with its pressure corrected to DFT's, to 45% of their starting temperature, and then to 300 K in a few ps. VASP, in r²SCAN+rVV10 without spin, then relaxed each glass's atoms and volume at 0 K. Springs kept the hot anions from pairing. So fast a quench leaves more disorder than a real glass has, and the composition may really crystallise or unmix.", "cell": "Number 6 of 6. One cell's values scatter about the glass's.", "atoms_in_the_cell": {"Al": 34, "Hf": 5, "O": 61}, "structure": {"method": "A learned potential's quench, last relaxed in r²SCAN+rVV10 by our DFT code.", "cubic_cell_side_angstrom": 10.183, "positions_angstrom": {"Al": [[7.82, 8.64, 6.9], [6.57, 5.39, 4.28], [7.22, 1.54, 6.83], [1.08, 9.01, 3.63], [3.61, 3.55, 4.7], [2.14, 0.68, 5.43], [9.19, 1.36, 9.01], [7.15, 3.88, 9.25], [4.14, 1.87, 0.32], [3.51, 9.38, 2.53], [4.14, 6.47, 4.37], [6.29, 8.49, 1.28], [9.02, 5.43, 5.98], [8.58, 0.68, 4.2], [6.48, 8.7, 4.1], [3.6, 6.8, 1.56], [5.2, 4.02, 1.8], [5.83, 4.36, 6.76], [1.11, 2.45, 0.08], [10.17, 4.58, 8.7], [4.03, 4.73, 9.02], [2.6, 5.86, 6.5], [8.82, 7.32, 2.43], [5.67, 6.95, 9.03], [0.14, 9.75, 1.37], [10.18, 2.47, 6.69], [7.17, 1.33, 1.06], [7.9, 4.65, 1.99], [5.85, 9.93, 8.89], [1.05, 6.01, 4.17], [3.67, 8.55, 7.24], [2.13, 6.78, 9.27], [0.74, 5.49, 1.23], [2.69, 1.75, 2.82]], "Hf": [[0.45, 8.16, 6.99], [8.64, 7.18, 9.49], [5.76, 1.75, 3.67], [3.52, 1.81, 7.58], [0.24, 3.25, 3.42]], "O": [[4.46, 2.14, 5.47], [4.04, 6.41, 9.85], [6.5, 3.89, 3.18], [0.01, 0.82, 0.15], [7.8, 2.13, 9.8], [10.03, 4.28, 6.92], [7.38, 8.43, 2.62], [9.19, 8.94, 8.17], [4.89, 1.18, 9.0], [6.66, 9.93, 0.29], [9.05, 3.35, 2.07], [3.05, 7.58, 3.41], [4.54, 8.34, 1.47], [5.0, 4.79, 5.16], [3.57, 0.79, 1.6], [2.18, 8.18, 8.14], [2.69, 5.13, 4.87], [0.11, 2.7, 8.71], [0.96, 9.42, 5.49], [9.27, 8.4, 0.87], [4.84, 8.53, 8.55], [2.07, 2.5, 4.39], [7.15, 1.63, 5.11], [4.07, 2.99, 3.04], [1.36, 2.33, 1.86], [7.33, 4.98, 5.87], [3.82, 7.12, 6.22], [0.15, 7.44, 3.46], [8.46, 5.03, 8.97], [4.12, 3.7, 7.47], [6.74, 7.16, 0.27], [6.71, 3.03, 7.63], [5.73, 5.24, 8.4], [9.21, 5.97, 1.18], [2.57, 0.15, 3.81], [1.33, 4.95, 2.75], [3.43, 10.14, 6.58], [1.7, 9.16, 1.89], [4.49, 5.6, 2.51], [5.67, 2.1, 1.43], [0.33, 6.53, 8.77], [7.1, 7.51, 8.07], [4.15, 3.71, 0.28], [6.68, 4.42, 0.7], [7.56, 1.06, 2.75], [7.81, 9.31, 5.15], [8.91, 1.33, 7.27], [5.24, 9.9, 3.61], [6.75, 10.12, 7.43], [1.16, 6.63, 5.9], [7.85, 5.98, 3.18], [1.93, 6.72, 0.83], [9.87, 10.1, 3.12], [2.52, 5.39, 8.18], [0.96, 4.29, 0.01], [1.63, 1.76, 6.77], [2.61, 1.95, 9.43], [8.95, 7.19, 6.34], [9.87, 4.89, 4.53], [5.82, 7.11, 4.47], [9.72, 1.99, 4.92]]}}, "density": {"method": "The volume that VASP's r²SCAN+rVV10 gave after the learned potential's quench.", "known_error": "It was 4% from the measured density (root mean square) in 45 oxide glasses and dense films.", "g_per_cm3": 4.38}, "thermal_conductivity": {"method": "Calculated by the harmonic theory of Allen and Feldman, in r²SCAN+rVV10 without spin, by our plane-wave PAW DFT code. That relaxed the cell's atoms again at its volume, to 0.003 eV/Å, and found its force constants by perturbation theory, at 500 eV and Γ. They were interpolated to 4×4×4 wavevectors, with the long-ranged forces of the Born charges. A mode's diffusivity sums its couplings to the others by the heat flux, and we gave that sum's delta function a Gaussian's standard deviation of 1.5 meV, which is four spacings of the lower half of the modes. The modes have Bose–Einstein statistics, and the structure is frozen at every temperature. Anharmonicity, the long free paths of sound waves, any electrons' heat and a film's interfaces are left out.", "known_error": "It usually reads low, and it failed its check on films. For about 55 bulk oxide glasses at room temperature, it gave a median 0.8 of the measured value, and 0.65 to 1.1 for eight in ten. About a quarter of those were measured as diffusivities, which we multiplied by our own heat capacities. For 19 oxide and nitride films the median was 0.8 too, but that range was 0.5 to 1.6, and it predicted the changes between one laboratory's films no better than assuming none. In–Zn and In–Ga–Zn oxides read 0.45 to 0.75, and no oxide of Hf or Zr could be checked. Other temperatures are nearly unchecked, and the cold values can be much lower still, as Si₃N₄'s was at 100 K.", "at_300_k_w_per_m_k": 1.3, "along_x_y_and_z_at_300_k_w_per_m_k": [1.23, 1.29, 1.38], "by_temperature_w_per_m_k": {"100 K": 0.457, "150 K": 0.749, "200 K": 0.985, "250 K": 1.16, "300 K": 1.3, "400 K": 1.47, "500 K": 1.57, "600 K": 1.63}}, "dielectric_response": {"method": "Perturbation theory in r²SCAN+rVV10 by our DFT code, on a shifted 2×2×2 mesh, with the ions' part from the harmonic modes at Γ. One soft mode can dominate that part in a cell.", "known_error": "These weren't themselves checked against measurements. In 356 oxide cells both constants were a median 2% above those of a method in VASP, whose static constant erred by about 25% against measured oxides. That one was 1.6 to 1.8 times too high for five of nine films with much La or Zr, and only 0.4 to 0.6 of the four highest measured constants, those of Nb₂O₅, SrTa₂O₆, LaLuO₃ and a bismuth borate.", "electronic_dielectric_constant": 3.11, "static_dielectric_constant": 10.6, "mean_born_charges_e": {"Al": 2.86, "Hf": 4.47, "O": -1.96}}, "run_times": ["r²SCAN+rVV10 relaxation, perturbation theory with a field and Allen–Feldman sums in our DFT code (100 atoms): 408 s on 16 vCPUs (AMD EPYC)."]}